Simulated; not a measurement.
{"formula": "Zr2Al4C5", "space_group": "R-3m", "property": "relaxed structure and formation energy", "method": {"name": "r²SCAN", "program": "dft", "known_error": "On alloys and other crystals with few anions or none in our tests, it missed measured formation enthalpies by 0.05 eV per atom and volumes by 1.5% on average. Its competing phases and elements may have used any of our builds. Put on one zero, their energies agreed within 0.13 meV per atom in nine of ten, but about one magnetic run in fifty ended in another state."}, "notes": ["A learned potential took the relaxation's first steps, and DFT finished it. No distortion of lower symmetry was looked for, except any that an order of spins or orbitals brings, so the crystal may be unstable against one.", "The hull is built from a list of measured and predicted phases of these elements, in the same method. Most of those were relaxed by a learned potential and then loosely by DFT, which in a few left the potential's cell as it was.", "In our tests the cohesive energies of 22 transition metals missed by 0.4 eV per atom on average, and a compound carries its elements' errors in proportion.", "The states at the Fermi level are averaged over about 0.1 eV.", "A label such as Al1 counts that element's sites, in the structure's order.", "The formation energy is relative to ω-Zr (lower in r²SCAN than its usual form), fcc Al and graphite.", "Our list of phases has no other structure of this formula, so none was compared."], "values": {"formation_energy_eV_per_atom": -0.504, "energy_above_hull_meV_per_atom": 29, "cohesive_energy_eV_per_atom": 6.31, "band_gap_eV": 0.0, "states_at_fermi_level_per_eV_per_atom": 0.17, "unenhanced_sommerfeld_coefficient_mJ_per_K2_per_mol_of_atoms": 0.41, "density_g_per_cm3": 4.4, "volume_Å3_per_atom": 12.03, "magnetic_order": "none", "dimensions_of_bonding": 3, "is_polar": false, "nearest_neighbours_Å": {"Al–C": 1.94, "Zr–C": 2.36}, "neighbours": {"Zr": "6 C (3 at 2.36 and 3 at 2.38 Å), 3 Al at 3.00 Å and 9 Zr (3 at 3.33 and 6 at 3.34 Å) [ZrC₆ octahedron]", "Al1": "4 C (1 at 1.94 and 3 at 2.13 Å), 3 Al at 2.97 Å and 3 Zr at 3.00 Å [AlC₄ tetrahedron, angles 103 to 115°]", "Al2": "4 C (3 at 1.96 and 1 at 2.16 Å) and 3 Al at 2.66 Å [AlC₄, with angles of 100 and 117°]", "C1": "6 Zr at 2.36 Å", "C2": "5 Al (1 at 1.94, 3 at 1.96 and 1 at 2.16 Å)", "C3": "3 Al at 2.13 Å and 3 Zr at 2.38 Å"}, "lowest_mixture_of_other_formulas": [{"formula": "Zr2Al3C4", "space_group": "P6_3/mmc", "share_of_atoms": 0.818, "formation_energy_eV_per_atom": -0.609, "structure_is_from": "the Materials Project"}, {"formula": "Al4C3", "space_group": "R-3m", "share_of_atoms": 0.159, "formation_energy_eV_per_atom": -0.22, "structure_is_from": "the Materials Project"}, {"formula": "C", "share_of_atoms": 0.023}], "energy_above_that_mixture_meV_per_atom": 29}, "measured": ["Measured at an unlisted temperature, in space group R3m: a = 3.322 Å and c = 40.948 Å (Sugiura et al., Journal of Solid State Chemistry 181, 2864, 2008; COD 1528898). The relaxed volume is 1.4% larger. The relaxed crystal is more symmetric than the measured one: its cell's shape differs by strains of up to 0.3%, and its atoms are displaced by up to 0.20 Å.", "Measured on Zr2Al4C5 (R3m): volume 11.86 Å³/atom (diffraction)."], "structure": {"cell": {"a": 3.342, "c": 41.013}, "sites": [["Zr", "6c", 0, 0, 0.3665], ["Al", "6c", 0, 0, 0.0891], ["Al", "6c", 0, 0, 0.1891], ["C", "3a", 0, 0, 0], ["C", "6c", 0, 0, 0.1363], ["C", "6c", 0, 0, 0.2662]], "relaxed_in": "r²SCAN", "before_relaxation": {"source": "a calculated one from the Materials Project", "space_group": "R-3m", "cell": {"a": 3.358, "c": 41.213}, "sites": [["Zr", "6c", 0, 0, 0.3663], ["Al", "6c", 0, 0, 0.0889], ["Al", "6c", 0, 0, 0.1895], ["C", "3a", 0, 0, 0], ["C", "6c", 0, 0, 0.1363], ["C", "6c", 0, 0, 0.2662]]}}, "notes_on_the_results": {"notes": ["Through its 6 C, Zr shares edges with 9 Zr and 3 Al, and corners with 3 Zr (Zr–C–Zr 180°) and 3 Al. Through its 4 C, Al1 shares edges with 3 Zr, and corners with 3 Zr and 10 Al (Al–C–Al 100 to 180°). Through its 4 C, Al2 shares edges with 3 Al, and corners with 10 Al (Al–C–Al 100 to 180°).", "The relaxed crystal is itself among the listed phases, one from the Materials Project, and the Materials Project or the COD lists a sample in its space group.", "No moments survive from a start with parallel spins.", "Its electrons could fill whole bands, but these overlap the next by at least 0.70 eV."]}, "run_times": {"relaxation_and_ground_state": ["The learned potential PET-MAD, first guess at the structure, which DFT may not use (11 atoms): 13 s on 4 vCPUs (AMD EPYC).", "r²SCAN single point, 4 runs (11 atoms): from 6 s (242 k-points, light settings) to 12 s (675 k-points) on 4 vCPUs (AMD EPYC), summing to 37 s.", "r²SCAN relaxation (11 atoms, 361 k-points, 5 steps): 7 s on 16 vCPUs (AMD EPYC).", "r²SCAN single point with band energies (11 atoms, 361 k-points, bands at 165 k-points): 6 s on 16 vCPUs (AMD EPYC).", "Together these used 6.8 vCPU-minutes."]}}